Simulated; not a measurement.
{"formula": "In2Hf3Se6", "space_group": "C2/m", "property": "optical response and colour of a metal", "method": {"name": "r²SCAN+rVV10", "program": "dft", "known_error": "In our tests on 21 metals, its reflectance near 633 nm missed the measured one by 4 percentage points in the median, but by 19 to 28 in copper, TiN and AuAl₂, and in an earlier test by 38 in VN."}, "notes": ["The spectrum is that of independent particles, without local fields or spin–orbit coupling. The free electrons' damping isn't calculated, but taken as 0.1 eV. The transitions between bands are smeared by 0.1 eV, and their lifetimes, which would smooth peaks and dips, are left out.", "A reflectance is a flat surface's at normal incidence, and the colour is that of its mirror reflection in daylight. They and ε are means over polarisations. The film is free-standing and has that mean ε, and the sunlight is AM1.5G. The sphere is far smaller than the wavelength, and a value for a range is a mean over photon energy.", "The lowest plasmon is taken as the first energy at which ε₁ rises through zero with an ε₂ under 2, or under 5 if that zero is sharp. The strongest peak of energy loss can lie far higher."], "structure": {"cell": {"a": 6.434, "b": 11.145, "c": 8.211, "beta": 105.26}, "sites": [["In", "4g", 0, 0.1663, 0], ["Hf", "2c", 0, 0, 0.5], ["Hf", "4h", 0, 0.3315, 0.5], ["Se", "4i", 0.2659, 0, 0.2972], ["Se", "8j", 0.2356, 0.1663, 0.7043]], "relaxed_in": "r²SCAN+rVV10", "starting_structure": "a calculated one from the Alexandria database"}, "values": {"unscreened_plasma_energy_of_free_electrons_eV": 2.95, "least_unscreened_plasma_energy_over_polarisations_eV": 1.01, "polarisation_of_plasmon_and_onset": "in the direction in which the crystal conducts best", "lowest_plasmon_eV": 1.23, "interband_onset_eV": null, "width_of_clear_window_above_plasmon_eV": 0.0, "reflectance_percent": {"450 nm": 38, "550 nm": 36, "633 nm": 29, "650 nm": 28}, "permittivity_at_633_nm": {"ε1": 10, "ε2": 3.7}, "interband_ε2": {"0.5 eV": 12, "0.75 eV": 4.9, "1 eV": 2.3, "1.25 eV": 1.3, "1.5 eV": 1.3, "2 eV": 3.7, "3 eV": 9.1, "5 eV": 12}, "colour_CIELAB": {"L*": 66, "a*": -6, "b*": -5, "C*": 8}, "sunlight_absorbed_by_an_opaque_piece_percent": 64, "daylight_through_a_10_nm_film_percent": 46, "width_of_hyperbolic_range_eV": 0.45, "absorption_of_a_small_sphere_in_water_um2_per_um3": {"400 to 700 nm": 9.1, "700 to 1350 nm": 9.6}, "mean_interband_ε2_from_800_to_2500_nm": 3.4}, "ground_state": {"method": "r²SCAN+rVV10", "program": "dft", "energy_above_hull_meV_per_atom": 105, "magnetic_order": "none"}, "notes_on_the_results": {"notes": ["The free electrons' plasma energy is 2.95 eV (3.5 along a, 3.5 along b and 1.0 perpendicular to the ab plane). The plasmon is given for light polarised in the direction in which the crystal conducts best. With the transitions between bands, the lowest plasmon lies at 1.23 eV, where that polarisation's ε₁ rises through zero and ε₂, with the free electrons' part, is 1.9.", "Up to 8 eV, the mean ε₂ of the transitions between bands has local peaks of 12 at 2.6 eV and 12 at 5.0 eV. For light polarised in the direction in which the crystal conducts best, the ε₂ of the transitions between bands is already over 1 at 0.3 eV, the lowest energy that is looked at, so no onset is given. It is over 1 at the plasmon, so no clear window, in which it would stay under 1, opens there.", "At 633 nm, depending on the polarisation, the reflectance runs from 26 to 35%, a contrast of 9 points.", "Between 0.5 and 5 eV, a small sphere of it in water absorbs with its most prominent peak at 1.09 eV, where its cross-section for each volume is 31 μm² per μm³ and ε is −3.5 + 2.5i for the polarisation that absorbs most. The sphere's plasmon needs ε₁ near −3.5 and a small ε₂.", "From 0.69 eV to 1.14 eV the crystal is hyperbolic: ε₁ is negative for one polarisation and positive for another, and in both larger in size than ε₂. The loss matters least at 0.94 eV, where ε is −7.9 + 3.5i along a and 7.9 + 3.6i perpendicular to the ab plane. Its lower end is set by the positive ε₁, and just beyond it ε is 6.4 + 6.4i perpendicular to the ab plane. Its upper end is set by the negative ε₁, and just beyond it ε is −2.0 + 2.2i along b."]}, "run_times": {"this_property": ["r²SCAN+rVV10 single point with independent-particle optics (11 atoms, 245 k-points, 196 bands, k·p interpolation between the k-points): 96 s on 16 vCPUs (Intel Xeon)."]}}